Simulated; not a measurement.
{"material": "amorphous SiO₂/largely crystalline HfO₂ with an oxide layer of 75% La and 25% P", "family": "dipole layers between amorphous silica and largely crystalline hafnia", "design": {"dopant": "La", "codopant": "P", "share": 25}, "added_cations_1e14_per_cm2": {"La": 5.44, "P": 1.81}, "method": "Learned potentials made this structure. NEP89 quenched the two films, and PET-MAD relaxed them, and then, with every mass set to 25 u, melted the middle of the stack at 5000 K, held it at 3200 K for 4.5 ps, cooled it to 1400 K in 9 ps and then to 100 K, and relaxed it. r²SCAN at 500 eV (PAW, Γ point, dipole correction) then relaxed it for up to 12 steps, towards 0.12 eV/Å. Atoms tagged 0 stayed where the potentials put them, and those tagged 2 moved as one body. The undoped stacks' and crystalline oxides' values were calculated beforehand in the DFT code, with the same PAW files. A threshold shift is the vacuum step of a blank, which is the same stack with a layer of HfO₂, less this stack's. In trials with P alone, no chain of bonds joined the silica to the hafnia in 3 of 16 cells. The shift of such a cell is that of two separate faces with the oxide between them, and not of a bonded gate stack.", "check_against_measurements": "This method missed its check: for six elements, differences between mean shifts were 0.32 V off, where 0.25 was allowed and predicting no change gives 0.44. That supports a large change's direction, and not its size. The other quantities are unchecked. No measured shift was compared for P.", "limits": "There is no silicon channel, gate metal or fixed charge, and the layer was put at the interface by hand. The potentials have no explicit long-range electrostatics. PET-MAD's energies favour large dipoles more than r²SCAN's do, so it probably exaggerates differences between layers. The slab's free faces can set its gap. The melt's height is fixed by an assumed volume for each oxide, which the added thickness mostly repeats.", "note": "This is one small glass. Its step scatters from glass to glass by 0.6 to 1.2 V, depending on the layer, so only the mean of many is a prediction. A state's shares are as the DFT code divides it among the atoms, and another division would give other shares.", "zero_of_the_shifts": "The blank only adds HfO₂ to HfO₂, which should shift nothing, yet its vacuum step lies 0.26 ± 0.05 V from that of the stack with no layer, for an unknown cause. So the zero of these shifts is unsure by about that much, and those from the blank were mostly more negative than the measured ones.", "threshold_shift_of_all_cells_V": {"mean": -0.515, "standard_error": 0.074, "cells": 128, "mean_from_the_stack_with_no_layer": -0.25}, "r2SCAN": {"vacuum_step_hafnia_less_silica_eV": -0.548, "slab_gap_eV": 4.483, "highest_filled_state_shares": {"Si": 0.0, "O": 0.91, "Hf": 0.02, "La": 0.07, "P": 0.0}, "lowest_empty_state_shares": {"Si": 0.0, "O": 0.38, "Hf": 0.56, "La": 0.06, "P": 0.0}, "threshold_shift_V": -0.7, "largest_force_left_eV_per_angstrom": 0.085, "dopants": {"La": {"effective_coordination_number": 5.65, "oxygen_bond_angstrom": 2.445, "share_of_its_oxygens_on_Si": 0.15, "share_of_its_oxygens_on_Hf": 0.65}, "P": {"effective_coordination_number": 3.95, "oxygen_bond_angstrom": 1.54, "share_of_its_oxygens_on_Si": 0.12, "share_of_its_oxygens_on_Hf": 0.25}}, "Si_O_Si_bridges": 46, "oxygens_on_one_Si": 4, "O_O_bonds": 0}, "structure_from_the_learned_potentials": {"cell_angstrom": [10.5, 10.5, 30.0], "elements": "Si O O O O O O Si O Si O O Si O Si Si O O O O O O O Si O Si Si Si O Si O O Si O Si O O O Si Si O O O O O O Si Si O O O O O O Si Si O O O O O Si Si O O O O Si O Si O Si Hf O O Hf O O Hf Hf Hf O O Hf O O Hf O O O O O O Hf Hf O O Hf O O O O O O O O Hf O O Hf O O Hf Hf O O Hf O O O O O O Hf O Hf O O O Hf O O O Hf Hf Hf Hf O O O O O Hf Hf O O La La O P La O O La O O O La O O O O O P O La", "tags": "1110101010101110100110010101011000111110100101100001110011010011010000012111122211122211212122121112111211122212212212112221211112122121212122221111111111111111111111", "positions_angstrom": [[7.25, 3.984, 12.172], [2.508, 10.317, 11.524], [2.0, 5.57, 18.88], [4.388, 4.452, 6.316], [1.597, 8.709, 9.604], [7.135, 4.186, 6.249], [2.387, 2.425, 12.073], [8.097, 5.47, 6.624], [7.107, 2.397, 12.368], [2.338, 1.19, 6.06], [6.419, 1.354, 10.041], [5.652, 2.505, 7.693], [5.616, 7.325, 9.886], [7.073, 6.615, 10.032], [9.938, 5.253, 12.852], [0.326, 8.301, 8.685], [8.243, 8.218, 12.144], [5.387, 7.601, 8.293], [7.51, 8.94, 7.227], [6.95, 10.394, 12.215], [3.826, 6.067, 13.124], [2.685, 3.723, 8.028], [7.8, 0.941, 7.817], [1.535, 3.598, 11.325], [9.202, 10.196, 5.671], [6.283, 1.217, 11.648], [0.176, 9.542, 6.003], [4.818, 5.058, 13.891], [9.549, 5.746, 5.923], [3.242, 1.256, 11.342], [9.96, 6.355, 11.631], [5.148, 8.707, 6.031], [6.307, 1.23, 8.465], [0.181, 9.492, 7.617], [1.744, 8.938, 11.204], [5.858, 4.593, 12.74], [9.55, 8.142, 9.694], [4.412, 6.404, 10.451], [7.342, 5.181, 9.345], [5.132, 10.328, 6.288], [8.423, 4.67, 13.032], [1.743, 5.409, 6.088], [5.978, 4.854, 8.53], [2.405, 4.966, 11.16], [0.517, 6.892, 7.895], [3.381, 1.658, 9.762], [3.287, 6.252, 11.6], [0.481, 6.482, 6.321], [0.49, 7.967, 5.535], [2.345, 2.781, 5.602], [3.814, 0.568, 5.742], [5.766, 8.544, 10.953], [0.248, 8.896, 11.878], [0.295, 3.986, 12.28], [2.765, 4.144, 6.458], [6.256, 7.944, 6.963], [7.57, 4.174, 10.58], [6.207, 8.254, 13.702], [8.501, 5.274, 8.199], [4.704, 1.222, 12.007], [6.557, 0.323, 5.625], [7.849, 10.387, 6.556], [6.692, 8.81, 12.284], [2.507, 7.649, 11.767], [1.267, 0.123, 5.43], [1.153, 2.918, 9.867], [5.297, 0.058, 7.913], [2.272, 2.344, 8.773], [1.971, 1.234, 7.644], [5.749, 4.013, 7.139], [7.004, 6.656, 6.344], [9.582, 7.891, 11.296], [10.105, 2.181, 24.134], [7.303, 0.472, 20.916], [7.497, 2.287, 19.028], [0.762, 5.549, 20.496], [9.639, 4.087, 17.284], [3.707, 3.93, 24.561], [2.264, 7.429, 23.039], [4.855, 5.678, 24.127], [3.394, 3.97, 19.213], [7.385, 7.582, 16.681], [2.19, 9.096, 18.97], [10.103, 5.68, 24.143], [6.105, 5.679, 22.542], [6.147, 0.428, 24.508], [0.84, 2.089, 20.36], [2.094, 3.931, 20.911], [8.955, 7.432, 24.57], [4.946, 0.415, 20.112], [8.958, 0.437, 24.569], [2.067, 0.445, 20.913], [8.956, 3.929, 24.564], [4.854, 9.176, 24.133], [0.888, 9.361, 20.489], [0.854, 9.174, 22.558], [4.765, 3.94, 20.724], [8.782, 3.937, 19.108], [7.024, 2.146, 15.945], [0.898, 3.932, 24.507], [7.32, 4.036, 20.875], [4.642, 5.651, 18.719], [5.846, 10.491, 16.66], [3.382, 9.177, 22.745], [10.132, 3.79, 20.56], [9.951, 7.286, 16.978], [3.316, 7.348, 19.028], [8.634, 2.182, 22.745], [0.898, 0.43, 24.507], [7.52, 7.431, 23.036], [4.768, 8.619, 18.368], [3.706, 7.428, 24.56], [10.106, 9.18, 24.145], [5.999, 5.678, 20.398], [8.633, 9.183, 22.758], [3.379, 5.679, 22.744], [8.572, 0.415, 19.317], [0.861, 2.18, 22.552], [7.441, 9.157, 19.018], [7.241, 7.328, 20.77], [0.853, 5.683, 22.556], [3.385, 2.178, 22.751], [6.148, 3.935, 24.508], [5.965, 2.224, 20.392], [3.707, 0.427, 24.564], [5.877, 9.08, 20.312], [2.208, 2.371, 18.873], [3.87, 3.782, 14.39], [4.629, 7.424, 20.629], [7.521, 0.432, 23.041], [2.368, 7.496, 16.937], [8.632, 5.682, 22.754], [6.146, 7.425, 24.503], [8.427, 7.411, 18.447], [7.518, 3.932, 23.036], [0.889, 8.87, 17.224], [4.854, 2.179, 24.14], [10.021, 9.038, 18.894], [6.108, 2.185, 22.557], [1.753, 7.397, 20.83], [0.897, 7.431, 24.517], [6.108, 9.175, 22.551], [2.269, 3.928, 23.035], [2.27, 0.428, 23.037], [10.409, 9.586, 15.607], [7.3, 5.445, 18.626], [6.024, 4.052, 16.961], [5.381, 8.122, 15.954], [3.752, 1.865, 15.962], [3.124, 3.187, 15.656], [10.41, 1.58, 16.428], [10.351, 5.943, 14.25], [7.672, 10.342, 14.96], [8.881, 8.209, 14.866], [10.049, 0.396, 20.724], [1.558, 0.28, 17.117], [8.33, 0.459, 17.215], [0.859, 5.439, 16.466], [5.478, 5.661, 15.227], [3.379, 4.212, 16.809], [4.923, 2.694, 18.557], [1.604, 3.194, 15.425], [9.658, 6.078, 19.472], [7.162, 0.625, 16.16], [10.013, 1.896, 18.752], [3.708, 0.551, 18.07]]}, "structure_after_r2SCAN": {"cell_angstrom": [10.5, 10.5, 30.0], "elements": "Si O O O O O O Si O Si O O Si O Si Si O O O O O O O Si O Si Si Si O Si O O Si O Si O O O Si Si O O O O O O Si Si O O O O O O Si Si O O O O O Si Si O O O O Si O Si O Si Hf O O Hf O O Hf Hf Hf O O Hf O O Hf O O O O O O Hf Hf O O Hf O O O O O O O O Hf O O Hf O O Hf Hf O O Hf O O O O O O Hf O Hf O O O Hf O O O Hf Hf Hf Hf O O O O O Hf Hf O O La La O P La O O La O O O La O O O O O P O La", "tags": "1110101010101110100110010101011000111110100101100001110011010011010000012111122211122211212122121112111211122212212212112221211112122121212122221111111111111111111111", "positions_angstrom": [[7.321, 3.964, 12.042], [2.476, 10.279, 11.523], [2.5, 5.419, 18.465], [4.388, 4.452, 6.316], [1.589, 8.663, 9.624], [7.135, 4.186, 6.249], [2.36, 2.382, 12.042], [8.097, 5.47, 6.624], [7.072, 2.412, 12.358], [2.338, 1.19, 6.06], [6.403, 1.406, 10.03], [5.652, 2.505, 7.693], [5.597, 7.297, 9.879], [7.038, 6.552, 10.062], [9.952, 5.191, 12.717], [0.326, 8.301, 8.685], [8.221, 8.178, 12.06], [5.387, 7.601, 8.293], [7.51, 8.94, 7.227], [6.976, 10.396, 12.117], [3.828, 5.938, 13.085], [2.685, 3.723, 8.028], [7.8, 0.941, 7.817], [1.519, 3.547, 11.274], [9.202, 10.196, 5.671], [6.267, 1.221, 11.631], [0.176, 9.542, 6.003], [4.997, 4.972, 13.639], [9.549, 5.746, 5.923], [3.227, 1.211, 11.328], [9.902, 6.29, 11.494], [5.148, 8.707, 6.031], [6.307, 1.23, 8.465], [0.181, 9.492, 7.617], [1.73, 8.883, 11.228], [5.925, 4.715, 12.341], [9.515, 8.166, 9.638], [4.36, 6.41, 10.419], [7.355, 5.153, 9.335], [5.132, 10.328, 6.288], [8.437, 4.639, 12.991], [1.743, 5.409, 6.088], [5.978, 4.854, 8.53], [2.363, 4.933, 11.125], [0.517, 6.892, 7.895], [3.371, 1.638, 9.755], [3.262, 6.205, 11.583], [0.481, 6.482, 6.321], [0.49, 7.967, 5.535], [2.345, 2.781, 5.602], [3.814, 0.568, 5.742], [5.773, 8.564, 10.866], [0.22, 8.804, 11.868], [0.222, 3.878, 12.154], [2.765, 4.144, 6.458], [6.256, 7.944, 6.963], [7.735, 4.09, 10.475], [6.133, 8.248, 13.562], [8.501, 5.274, 8.199], [4.69, 1.169, 11.986], [6.557, 0.323, 5.625], [7.849, 10.387, 6.556], [6.698, 8.82, 12.201], [2.493, 7.602, 11.811], [1.267, 0.123, 5.43], [1.128, 2.88, 9.823], [5.297, 0.058, 7.913], [2.272, 2.344, 8.773], [1.971, 1.234, 7.644], [5.749, 4.013, 7.139], [7.004, 6.656, 6.344], [9.546, 7.844, 11.22], [10.669, 2.003, 23.716], [7.843, 0.307, 20.51], [7.996, 2.107, 18.606], [1.28, 5.364, 20.094], [10.102, 3.903, 16.858], [4.271, 3.752, 24.142], [2.829, 7.251, 22.621], [5.42, 5.5, 23.709], [3.913, 3.81, 18.787], [7.827, 7.371, 16.395], [2.69, 8.906, 18.591], [10.667, 5.503, 23.724], [6.669, 5.502, 22.124], [6.711, 0.25, 24.09], [1.365, 1.92, 19.953], [2.642, 3.781, 20.495], [9.52, 7.254, 24.151], [5.464, 0.271, 19.757], [9.523, 0.26, 24.151], [2.604, 0.271, 20.486], [9.52, 3.751, 24.146], [5.418, 8.998, 23.714], [1.398, 9.204, 20.091], [1.419, 8.996, 22.139], [5.304, 3.78, 20.299], [9.308, 3.728, 18.731], [7.468, 1.963, 15.573], [1.462, 3.754, 24.089], [7.874, 3.849, 20.472], [5.146, 5.52, 18.308], [6.327, 10.293, 16.268], [3.947, 9.0, 22.327], [10.674, 3.613, 20.179], [10.455, 7.167, 16.646], [3.813, 7.175, 18.74], [9.198, 2.004, 22.327], [1.463, 0.253, 24.089], [8.084, 7.253, 22.617], [5.25, 8.512, 18.106], [4.271, 7.251, 24.141], [10.67, 9.002, 23.726], [6.527, 5.495, 19.983], [9.198, 9.005, 22.34], [3.943, 5.501, 22.326], [9.097, 0.241, 18.915], [1.426, 2.002, 22.133], [7.94, 9.015, 18.63], [7.815, 7.135, 20.293], [1.417, 5.506, 22.137], [3.95, 2.0, 22.332], [6.712, 3.758, 24.089], [6.492, 2.055, 19.98], [4.272, 0.249, 24.145], [6.392, 8.937, 19.917], [2.718, 2.223, 18.475], [4.289, 3.539, 14.046], [5.18, 7.226, 20.281], [8.085, 0.254, 22.623], [2.961, 7.405, 16.534], [9.196, 5.504, 22.336], [6.711, 7.248, 24.085], [8.895, 7.234, 18.122], [8.082, 3.754, 22.617], [1.406, 8.711, 16.848], [5.418, 2.001, 23.722], [10.512, 8.88, 18.538], [6.672, 2.007, 22.139], [2.315, 7.213, 20.429], [1.461, 7.253, 24.099], [6.672, 8.997, 22.132], [2.833, 3.751, 22.616], [2.834, 0.25, 22.618], [10.966, 9.417, 15.217], [7.798, 5.215, 18.236], [6.571, 3.888, 16.568], [5.654, 7.865, 15.787], [4.058, 1.616, 15.579], [3.524, 2.982, 15.316], [10.876, 1.421, 16.008], [10.54, 5.864, 14.039], [8.172, 10.229, 14.545], [9.309, 8.1, 14.64], [10.58, 0.25, 20.326], [1.96, 0.147, 16.866], [8.808, 0.271, 16.812], [1.285, 5.288, 16.148], [5.779, 5.505, 14.926], [3.832, 3.998, 16.454], [5.434, 2.522, 18.138], [2.007, 3.077, 15.063], [10.184, 5.862, 19.049], [7.624, 0.444, 15.769], [10.496, 1.774, 18.369], [4.174, 0.39, 17.728]]}, "run_times": ["melt and quench of 2 cells with the learned potential PET-MAD, 64 runs (166 atoms): 2,518 to 6,995 s each on 4 vCPUs (AMD EPYC, Intel Xeon).", "r²SCAN relaxation, 128 runs (166 atoms): 120 to 967 s each on 16 vCPUs (AMD EPYC, Intel Xeon).", "HSE06 single point, 4 runs (166 atoms): 465 to 1,938 s each on 16 vCPUs (AMD EPYC, Intel Xeon)."]}